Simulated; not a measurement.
{"formula": "Ba5Mn3O12Cl", "space_group": "P6_3/m", "property": "band gap and magnetic moments under pressure", "method": {"name": "r²SCAN+U (U = 1.7 eV on Mn), from cells of slightly less and more volume with the shape and atoms relaxed, at 0 K", "program": "dft", "known_error": "In our tests of r²SCAN on nine mostly stiff crystals without moments, the gap's dE/d ln V was on average 1.0 eV from the measured one and its dE/dP 7 meV per GPa, though a soft crystal's error per GPa can be many times that, and those tests say nothing of a magnet's slopes."}, "notes": ["The remaining notes are on the crystal's structure and ground state.", "In our tests on oxides, the gap in r²SCAN with a U missed measured ones by 0.5 eV on average, and was about as often too wide as too narrow.", "r²SCAN+U can choose the wrong magnetic order, or give one to a crystal that really has none."], "caution": "Some of these results are doubtful; see the notes after them.", "values": {"gap_slope_with_pressure_meV_per_GPa": 6.3, "gap_slope_with_log_volume_eV": -0.39, "least_direct_gap_slope_with_log_volume_eV": -0.37, "log_moment_slope_with_log_volume": 0.13, "hydrostatic_bulk_modulus_GPa": 61.5}, "structure": {"cell": {"a": 10.504, "c": 7.755}, "sites": [["Ba", "4f", "1/3", "2/3", 0.0008], ["Ba", "6h", 0.2585, 0.0116, 0.25], ["Mn", "6h", 0.0348, 0.6298, 0.25], ["Cl", "2b", 0, 0, 0], ["O", "6h", 0.1233, 0.5316, 0.25], ["O", "6h", 0.4785, 0.3282, 0.25], ["O", "12i", 0.0977, 0.7404, 0.0758]], "relaxed_in": "r²SCAN+U (U = 1.7 eV on Mn)", "starting_structure": "a calculated one from the Materials Project"}, "ground_state": {"method": "r²SCAN+U", "program": "dft", "energy_above_hull_meV_per_atom": 0, "band_gap_eV": 2.16, "magnetic_order": "ferrimagnetic", "kind_of_order_is_decided_in_this_method": false}, "notes_on_the_results": {"notes": ["With 2% less and more volume (steps of 0.02 in ln V), and the shape and atoms relaxed, in the same magnetic order, the pressure changes by +1.30 and −1.16 GPa, which is a bulk modulus of 61.5 GPa. Each 1% of volume changes a by 0.39% and c by 0.22%.", "The r²SCAN+U gap changes by +8 meV when squeezed and by −7 meV when stretched, so dE/d ln V is −0.39 eV and dE/dP is 6.3 meV per GPa.", "The gap stays direct, so the least direct gap has nearly the same slope.", "The integral of the spin density's size, which is 0.33 μB per atom, changes by −0.25% when squeezed and by +0.25% when stretched, so d ln m/d ln V is 0.13. The net moment doesn't change.", "A slope of under 1 eV in the volume is within the method's error, so even its sign is unsure.", "The remaining notes are on the crystal's structure and ground state.", "The magnetic order is undecided, since the lowest states are too close to rank with confidence."]}, "run_times": {"this_property": ["r²SCAN+U relaxation in a fixed cell, 7 runs (42 atoms, 80 k-points, spin-polarised): from 3.1 min to 5.1 min (both of those: 3 steps) on 16 vCPUs (Intel Xeon), summing to 30 min.", "r²SCAN+U single point with band energies, 3 runs (42 atoms, 80 k-points, spin-polarised): from 1.9 min to 2.9 min (both of those: bands at 44 k-points) on 16 vCPUs (Intel Xeon), summing to 6.9 min.", "Together these used 9.9 vCPU-hours."]}}